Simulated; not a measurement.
{"formula": "ZrAgB", "space_group": "R3m", "property": "optical response and colour of a metal", "method": {"name": "r²SCAN", "program": "dft", "known_error": "In our tests on 21 metals, its reflectance near 633 nm missed the measured one by 4 percentage points in the median, but by 19 to 28 in copper, TiN and AuAl₂, and in an earlier test by 38 in VN."}, "notes": ["The spectrum is that of independent particles, without local fields or spin–orbit coupling. The free electrons' damping isn't calculated, but taken as 0.1 eV. The transitions between bands are smeared by 0.1 eV, and their lifetimes, which would smooth peaks and dips, are left out.", "A reflectance is a flat surface's at normal incidence, and the colour is that of its mirror reflection in daylight. They and ε are means over polarisations. The film is free-standing and has that mean ε, and the sunlight is AM1.5G. The sphere is far smaller than the wavelength, and a value for a range is a mean over photon energy.", "r²SCAN puts the filled d bands of Ag too high, so any transitions from them begin too low, in a true metal by some tenths of an eV.", "The lowest plasmon is taken as the first energy at which ε₁ rises through zero with an ε₂ under 2, or under 5 if that zero is sharp. The strongest peak of energy loss can lie far higher. Over 8 eV ε₁ often grazes zero, so the plasmon can be many eV wide, and another zero could have counted. Its energy hasn't been tested against measurement."], "values": {"unscreened_plasma_energy_of_free_electrons_eV": 2.38, "least_unscreened_plasma_energy_over_polarisations_eV": 1.47, "polarisation_of_plasmon_and_onset": "across c", "lowest_plasmon_eV": 15.64, "interband_onset_eV": null, "reflectance_percent": {"450 nm": 50, "550 nm": 55, "633 nm": 62, "650 nm": 63}, "permittivity_at_633_nm": {"ε1": -7.8, "ε2": 18}, "interband_ε2": {"0.5 eV": 72, "0.75 eV": 53, "1 eV": 68, "1.25 eV": 41, "1.5 eV": 34, "2 eV": 17, "3 eV": 9.0, "5 eV": 6.7}, "plasmonic_quality_−ε1/ε2_at_633_nm": 0.43, "colour_CIELAB": {"L*": 79, "a*": 5, "b*": 6, "C*": 7}, "sunlight_absorbed_by_an_opaque_piece_percent": 39, "daylight_through_a_10_nm_film_percent": 30, "width_of_hyperbolic_range_eV": 0.0, "absorption_of_a_small_sphere_in_water_um2_per_um3": {"400 to 700 nm": 21, "700 to 1350 nm": 3.6}, "mean_interband_ε2_from_800_to_2500_nm": 53}, "structure": {"cell": {"a": 3.18, "c": 31.142}, "sites": [["Zr", "3a", 0, 0, 0], ["Zr", "3a", 0, 0, 0.1096], ["Ag", "3a", 0, 0, 0.2571], ["Ag", "3a", 0, 0, 0.5196], ["B", "3a", 0, 0, 0.3881], ["B", "3a", 0, 0, 0.7214]], "relaxed_in": "r²SCAN", "starting_structure": "a calculated one from the Alexandria database"}, "ground_state": {"method": "r²SCAN", "program": "dft", "energy_above_hull_meV_per_atom": 83, "magnetic_order": "none"}, "notes_on_the_results": {"notes": ["The free electrons' plasma energy is 2.38 eV (2.7 across c and 1.5 along c). The plasmon is given for light polarised across c, where the crystal conducts best. That polarisation's ε₁ first rises through zero at 0.24 eV, but with an ε₂ of 118 that is too damped to count as a plasmon. The lowest zero that is sharp, or has little loss, is the plasmon at 15.64 eV.", "Up to 8 eV, the mean ε₂ of the transitions between bands has local peaks of 74 at 0.5 eV, 12 at 3.7 eV and 7.0 at 6.2 eV. For light polarised across c, the ε₂ of the transitions between bands is already over 1 at 0.3 eV, the lowest energy that is looked at, so no onset is given. A clear window, in which it stays under 1 just above the plasmon, is looked for only where the plasmon lies under 5 eV.", "Between 0.5 and 5 eV, a small sphere of it in water absorbs with its most prominent peak at 3.12 eV, where its cross-section for each volume is 40 μm² per μm³ and ε is −1.3 + 7.7i for the polarisation that absorbs most. By 5 eV that cross-section has risen further, to 68. The sphere's plasmon needs ε₁ near −3.5 and a small ε₂.", "From 5.59 eV to 6.61 eV, ε₁ is negative for one polarisation and positive for another, and that is the widest of several such stretches. But to count as hyperbolic it has to be larger in size than ε₂ in both, and no such range is 0.05 eV wide. Within that stretch it comes nearest at 6.12 eV, where ε is −0.87 + 5.4i across c and 4.6 + 9.5i along c."]}, "run_times": {"this_property": ["r²SCAN single point with independent-particle optics (6 atoms, 784 k-points, 74 bands, k·p interpolation between the k-points): 72 s on 4 vCPUs (Intel Xeon)."]}}